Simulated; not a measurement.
{"formula": "PdPt2Ga2", "space_group": "C2/m", "property": "orbital make-up of the electronic states", "method": {"name": "r²SCAN, with Löwdin's projections of the states", "program": "our DFT code", "known_error": "In our tests on 61 crystals, our DFT code and VASP agreed within 0.05 eV on a centre and 1 point on a share nine times in ten, but another choice of orbitals often changes a share by 10 to 60% of itself, and typically moves a centre by 0.1 eV, or by 0.3 for an early metal's d and 0.7 for a metal's p."}, "notes": ["Our DFT code projects the states on free atoms' orbitals, made orthogonal by Löwdin's method, and our own script averages over energy, so counts and shares are approximate.", "A shell's centre is the mean energy of the middle 80% of its filled states, over all its element's atoms, and its marks are the means around their 10% and 90% points. Its count includes its share of the bonds, so a formally empty shell has one too.", "Energies are from the Fermi level, and states are counted down to −12 eV, or −17 for Ga 4s and Ga 4p. A shell may have gaps between its marks, so its centre is a mean and needn't be a level. Weight in a distant band can pull a mark far out, and the centre too.", "Densities of states are of both spins, and are converged to about 5%, except beside narrow peaks and in dips. Those at the Fermi level are averaged over about 0.1 eV, so beside a steep edge they take in its tail.", "The rest of the states lies in shells that aren't named, such as most elements' outer s, or in no orbital, as between the atoms. Most metals' empty p shells aren't projected on, so their neighbours' counts and shares take in part of that weight.", "These states are calculated without spin–orbit coupling, which would split Pt 5d."], "values": {"filled_shells": {"Pd 4d": {"electrons_per_atom": 9.3, "centre_eV": -3.1, "lower_mark_eV": -5.3, "upper_mark_eV": -1.7}, "Pt 5d": {"electrons_per_atom": 9.0, "centre_eV": -3.61, "lower_mark_eV": -5.7, "upper_mark_eV": -1.7}, "Ga 4s": {"electrons_per_atom": 1.1, "centre_eV": -7.41, "lower_mark_eV": -9.7, "upper_mark_eV": -2.0}, "Ga 4p": {"electrons_per_atom": 2.1, "centre_eV": -4.29, "lower_mark_eV": -7.8, "upper_mark_eV": -0.9}}, "states_at_the_fermi_level_per_eV_per_atom": 0.25, "mean_states_per_eV_per_atom_in_ranges_from_the_fermi_level": {"−1.5 to 0 eV": 0.36, "−0.3 to 0 eV": 0.25, "0 to 0.3 eV": 0.26, "0 to 1.5 eV": 0.32}, "shares_at_the_fermi_level_percent": {"Ga 4p": 36, "Pt 5d": 29, "Ga 4s": 11, "Pd 4d": 11, "the rest": 13}, "states_at_the_fermi_level_per_eV_per_atom_of_its_element": {"Pd 4d": 0.13, "Pt 5d": 0.18, "Ga 4s": 0.067, "Ga 4p": 0.22}}, "structure": {"cell": {"a": 7.737, "b": 4.131, "c": 5.095, "beta": 102.63}, "sites": [["Pd", "2a", 0, 0, 0], ["Pt", "4i", 0.3059, 0, 0.6917], ["Ga", "4i", 0.3616, 0, 0.2179]], "relaxed_in": "r²SCAN", "starting_structure": "a calculated one from the Alexandria database"}, "ground_state": {"method": "r²SCAN", "program": "our DFT code", "energy_above_hull_meV_per_atom": 42, "magnetic_order": "none"}, "notes_on_the_results": {"notes": ["Within 1.5 eV of the Fermi level the density of states, per eV and atom and averaged over about 0.1 eV, is highest (0.69) at the lower end of that range. Within 1.5 eV of the Fermi level it is lowest (0.24) at +0.65 eV."]}, "run_times": {"this_property": ["Our DFT code, r²SCAN single point with density of states (5 atoms, 700 k-points, 4,212-point k-mesh for the density of states): 25 s on 16 vCPUs (AMD EPYC)."]}}